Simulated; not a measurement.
{"step": "Hf(CH3)2Cp2* + H* → Hf(CH3)Cp2* + CH4*", "abbreviations": {"Cp": "cyclopentadienyl, C5H5"}, "face": "HfSi(210)", "about": "Part of a network of reactions for the thermal atomic layer deposition of HfSi on itself. The slab was cut from the crystal at rev-vdW-DF2's lattice (a = 6.878, b = 3.778, c = 5.234 Å), and is 6.0 Å thick, with its lowest 42% of atoms held and Si outermost. In rev-vdW-DF2 it had the lowest surface energy of 39 endings of 9 low-index faces that aren't polar, each in its smallest cell, at chemical potentials midway between those of the film's equilibria with its two neighbouring solids. In rev-vdW-DF2's tests of this slab with Cl, CO and an adatom, a finer k-mesh than the energies' moved an energy of adsorption by up to 0.004 eV (0.2%), a wider cell (where the site was the same) by 0.009 eV (0.5%), and more held layers by 0.07 eV (4.1%), where the percentages are of those energies' mean size.", "method": "Plane-wave PAW DFT in our DFT code. rev-vdW-DF2 made the structures and vibrations, from starts that learned potentials proposed, and r²SCAN+rVV10, optB88-vdW and RPBE are single points on those structures. optB88-vdW is close kin to rev-vdW-DF2, so their agreement shows little, and RPBE has no dispersion, so it binds large fragments too weakly. A star marks what is adsorbed. Each fragment is alone in its cell on a clean face, where a film that grows is crowded and rough. Energies are electronic, with no zero-point energy unless they say so. The slab is Hf48Si48, with its lowest 40 atoms held, in a cell of 2.14 nm² by 25 Å, with a dipole correction. Its k-mesh is 2×2 shifted for structures and 2×2 shifted for energies, which are extrapolated from a Gaussian smearing of 0.2 eV. Each energy had a search for lower electronic states. rev-vdW-DF2's also tested for a magnet, and the other methods have spin only where it found one. Wavenumbers are with the slab held still, so by the reduced mass the stretch of a bond to one of its atoms is too low, by up to about half where that atom is much the lighter. Reactants and products are each at their lowest found, and apart, from runs that aren't among those timed here. For a metal complex that any cycle doses, a whole silane, H2, O2, O3 and N2O, that is only among the forms in which it lands from the gas. Atoms count as bonded within 1.22 times the sum of their covalent radii plus 0.1 Å, and hollows of different stacking aren't told apart.", "search": "The learned potential PET-MAD began 18 scans and 40 guesses with the bonds half made, and refined the lowest, which it also tried at 24 other places. Another learned potential climbed from 32 copies of the lowest tops. DFT tried 2 of the lowest paths, and a lower one may exist. Moves between sites and conformers are taken to be faster than the step. One calculator jumped between all these structures, which is the likely cause of any warning on its trajectory's energy.", "known_errors": ["Against 15 barriers of small molecules on Ru, Rh, Ir and NiAl, derived from measurements (three are those of functionals that match molecular beams, one of them RPBE), the mean absolute error was 0.41 eV (46% of the mean size) in rev-vdW-DF2, 0.50 (55%) in r²SCAN+rVV10, 0.35 (39%) in optB88-vdW and 0.16 (18%) in RPBE. On average rev-vdW-DF2 put the 7 from the gas 0.56 eV (77%) too low, the 5 splittings on the surface 0.29 eV (31%) too low and the 3 recombinations 0.28 eV (22%) too high. In rev-vdW-DF2, 29 differences between them of over 0.2 eV (0.87 on average) were 58% off, and 86% had the right sign. So rev-vdW-DF2 missed our pass mark (0.2 eV and 25%, with differences under 50% off and 85% right in sign). RPBE met it. Trends between faces are barely tested. No measured case had a halogen, a precursor or a large ligand, or was on Mo or a silicide.", "In all 26 whole reactions that were checked against tabulated enthalpies (of metal halides, carbonyls and RuO₄), all four methods put the way from the gaseous precursor to the film too far uphill, by a mean 1.6 to 1.9 eV a molecule (47% to 57% of the mean size). Their spread doesn't show this error, and how it's shared among the steps is unknown.", "A random 162 steps were searched again on PET-MAD alone, about three times as hard and from another seed. In rev-vdW-DF2 its top was over 0.1 eV lower (about 14% of a typical barrier) in 24, and that much higher in 11. Only 10 of the lower ones were converged saddles that lead to the products, and those were at most 0.5 eV lower.", "As a test of the program alone, VASP made r²SCAN+rVV10 single points on the same structures for 1099 steps of smaller fragments without spin. Its barriers differed from our DFT code's by a mean 0.004 eV (0.6% of their mean size), and by at most 0.03."], "outcome": "The top is a saddle that was converged on DFT's forces, with a negative curvature along its mode. DFT relaxations from its two sides gave the structures before and after it. Those could stop at 0.05 eV/Å, so either may be a shelf and no true minimum. It's the highest point of a path of several stages, not all of which DFT followed.", "top_above_the_reactants_eV": {"rev-vdW-DF2": 1.51, "r²SCAN+rVV10": 1.59, "optB88-vdW": 1.58, "RPBE": 1.51, "range": "0.08 eV, 5% of their mean size (0.08 eV without RPBE)"}, "reaction_energy_eV": {"rev-vdW-DF2": -0.89, "r²SCAN+rVV10": -0.87, "optB88-vdW": -0.76, "RPBE": -0.17, "range": "0.72 eV, 107% of their mean size (0.13 eV without RPBE)", "signs": "agree"}, "rates": {"about": "By transition-state theory, at kT/h over the highest in free energy of the top and the two sides, with no tunnelling, diffusion or count of equivalent paths. Where two fragments meet, a constant is per site, and is to be multiplied by both coverages. The adsorbate's atoms vibrate harmonically on a rigid slab, with imaginary modes and those under 50 cm⁻¹ raised to that, which understates the entropy of what is loosely bound.", "°C": [200, 300, 400], "forward": {"rev-vdW-DF2_zero_point_change_to_the_top_eV": -0.04, "rev-vdW-DF2_prefactor_over_the_top_at_300_°C_per_s": "1.1e+13", "log10_rate_constant_per_s": {"rev-vdW-DF2": [-2.6, 0.2, 2.1], "r²SCAN+rVV10": [-3.5, -0.5, 1.5], "optB88-vdW": [-3.4, -0.5, 1.6], "RPBE": [-2.6, 0.1, 2.1], "range": [0.9, 0.7, 0.6], "range_without_RPBE": [0.9, 0.7, 0.6]}}, "backward": {"rev-vdW-DF2_zero_point_change_to_the_top_eV": -0.08, "rev-vdW-DF2_prefactor_over_the_top_at_300_°C_per_s": "3.4e+12", "log10_rate_constant_per_s": {"rev-vdW-DF2": [-12.1, -7.8, -4.8], "r²SCAN+rVV10": [-12.7, -8.3, -5.2], "optB88-vdW": [-11.4, -7.3, -4.3], "RPBE": [-4.4, -1.5, 0.6], "range": [8.3, 6.8, 5.8], "range_without_RPBE": [1.3, 1.0, 0.9]}}}, "in_rev-vdW-DF2": {"apart": {"Hf(CH3)2Cp2*": "C to 1 Hf (×2)", "H*": "H to 2 Hf", "Hf(CH3)Cp2*": "Hf to 4 Hf and 2 Si; C to 1 Hf (×3); H to 1 Hf (×2)", "CH4*": "no bond to the slab"}, "along_the_path": {"before": {"eV_against_the_top_on_the_structures_mesh": -1.09, "parting_Hf1–C2_Å": 2.28, "forming_C2–H30_Å": 2.77, "bonded": "C to 1 Hf; H to 1 Hf; H to 1 Hf and 1 Si"}, "top": {"eV_against_the_top_on_the_structures_mesh": 0.0, "parting_Hf1–C2_Å": 2.55, "forming_C2–H30_Å": 1.48, "bonded": "C to 1 Hf; H to 1 Hf"}, "after": {"eV_against_the_top_on_the_structures_mesh": -0.63, "parting_Hf1–C2_Å": 2.78, "forming_C2–H30_Å": 1.1, "bonded": "C to 1 Hf; H to 1 Hf"}}, "at_the_top": {"bonds_to_the_slab_Å": {"C2–Hf(s)": [2.77], "H30–Hf(s)": [2.08]}, "own_bonds_Å": {"Hf1–C2": 2.55, "Hf1–C6": 2.27, "Hf1–C10": 2.51, "Hf1–C12": 2.52, "C10–C12": 1.42, "Hf1–C14": 2.51, "C12–C14": 1.42, "Hf1–C16": 2.46, "C14–C16": 1.42, "Hf1–C18": 2.47, "C10–C18": 1.42, "C16–C18": 1.43, "Hf1–C20": 2.48, "Hf1–C22": 2.48, "C20–C22": 1.42, "Hf1–C24": 2.51, "C22–C24": 1.42, "Hf1–C26": 2.51, "C24–C26": 1.42, "Hf1–C28": 2.48, "C20–C28": 1.42, "C26–C28": 1.42}, "bader_charge_e": 0.04, "bader_charges_e": {"Hf1": 2.0, "C2": -0.43, "C6": -0.54, "C10": -0.15, "C12": -0.16, "C14": -0.12, "C16": -0.17, "C18": -0.16, "C20": -0.15, "C22": -0.17, "C24": -0.15, "C26": -0.14, "C28": -0.15}, "work_function_eV": {"clean": 4.4, "with_it": 3.2}, "d_band_centre_of_the_bonded_atoms_when_clean_eV": 1.36, "largest_move_of_a_slab_atom_Å": 0.11, "wavenumbers_cm-1": "1194i 28 34 42 50 51 62 65 96 140 148 170 206 216 233 238 251 273 280 297 298 311 312 435 465 590 598 599 603 605 726 793 794 797 805 807 809 815 831 832 835 837 839 885 893 900 927 1002 1004 1008 1013 1036 1041 1053 1055 1057 1060 1121 1123 1247 1251 1272 1307 1333 1356 1357 1363 1365 1373 1379 1422 1424 1428 1430 2657 2802 2951 3019 3021 3085 3098 3100 3103 3128 3129 3135 3136 3147 3151 3155", "structure_Å": "Hf1 0.00 0.00 3.87; C2 -1.73 0.86 2.20; H3 -2.21 1.47 2.97; H4 -1.92 -0.22 2.18; H5 -0.79 1.24 1.74; C6 1.35 -1.10 2.41; H7 1.20 -0.41 1.54; H8 0.98 -2.11 2.19; H9 2.42 -1.10 2.66; C10 -2.12 -1.03 4.73; H11 -3.08 -0.58 4.49; C12 -1.46 -2.05 3.99; H13 -1.81 -2.50 3.06; C14 -0.25 -2.37 4.65; H15 0.47 -3.11 4.33; C16 -0.14 -1.53 5.79; H17 0.67 -1.54 6.51; C18 -1.31 -0.71 5.85; H19 -1.53 0.03 6.61; C20 1.10 1.36 5.62; H21 1.06 1.03 6.65; C22 0.16 2.21 4.97; H23 -0.72 2.65 5.42; C24 0.61 2.43 3.64; H25 0.14 3.05 2.88; C26 1.81 1.69 3.45; H27 2.39 1.63 2.53; C28 2.11 1.02 4.68; H29 2.96 0.38 4.85; H30 -2.82 0.97 1.21; Hf(s) -1.81 1.86 -0.38"}}, "notes": ["Hf(CH3)2Cp2* is taken as it lands from the gas, with no full bond from its Hf to the slab. A form with one may be much lower, and may be the one in which it lands on another face.", "Whatever has over nine atoms other than H is in a wider cell than the rest. Each energy is taken against its own cell's clean slab."], "run_times": ["a search for a fragment's poses with the learned potential PET-MAD (125 atoms): 888 s on 16 vCPUs (AMD EPYC).", "a search for a step's saddles with the learned potential PET-MAD (126 atoms): 4,194 s on 16 vCPUs (Intel Xeon).", "rev-vdW-DF2 search for a saddle and its ends in our DFT code, with the learned potential PET-MAD choosing the steps, 2 runs (126 atoms): 1,723 to 19,301 s each on 16 vCPUs (AMD EPYC, Intel Xeon).", "rev-vdW-DF2 relaxation of a slab in our DFT code (96 atoms): 89 s on 16 vCPUs (AMD EPYC).", "rev-vdW-DF2 single point on a slab in our DFT code, with a search for lower electronic states, 3 runs (96 to 126 atoms): 130 to 369 s each on 16 vCPUs (AMD EPYC, Intel Xeon).", "r²SCAN+rVV10 single point on a slab in our DFT code, with a search for lower electronic states, 2 runs (96 to 126 atoms): 321 to 327 s each on 16 vCPUs (Intel Xeon).", "optB88-vdW single point on a slab in our DFT code, with a search for lower electronic states, 2 runs (96 to 126 atoms): 133 to 138 s each on 16 vCPUs (AMD EPYC, Intel Xeon).", "RPBE single point on a slab in our DFT code, with a search for lower electronic states, 2 runs (96 to 126 atoms): 66 to 165 s each on 16 vCPUs (AMD EPYC, Intel Xeon).", "searches for saddles and their ends with a learned potential, and not DFT (126 atoms): 34 s on one shared H100.", "rev-vdW-DF2 force constants of an adsorbate by finite differences in our DFT code, 5 runs (126 atoms): 1,623 to 4,685 s each on 16 vCPUs (AMD EPYC, Intel Xeon)."]}